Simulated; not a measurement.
{"formula": "Ba2BiInSe5", "space_group": "Cmc2_1", "property": "relaxed structure and ground state", "method": {"name": "BLYP", "program": "dft", "in_general": "The crystal is relaxed with density functional theory in a plane-wave PAW code, using BLYP, a GGA functional, with spin. DFT starts from a learned potential's guess (PET-MAD or PET-OMat) where that lies near the starting structure, and from the starting structure too where the guess goes far. A few collinear magnetic orders are tried wherever a moment survives, and the relaxation keeps the starting symmetry unless such an order lowers it. All this is at 0 K, for perfectly ordered crystals, without zero-point energy, spin–orbit coupling, a Hubbard U or long-range dispersion forces.", "caveats": ["Spin–orbit coupling, which is left out, may narrow or close this gap. In our tests on 266 insulators with bismuth, pooled over methods from PBE and r²SCAN to hybrids and G₀W₀, it took 0.45 eV off the gap in the median, and up to 1.7."]}, "values": {"volume_Å3_per_atom": 33.9, "density_g_per_cm3": 5.41, "formation_energy_eV_per_atom": -1.255, "band_gap_eV": 1.0, "least_direct_gap_eV": 1.13, "magnetic_order": "none"}, "structure": {"cell": {"a": 4.445, "b": 19.976, "c": 13.746}, "sites": [["Ba", "4a", 0, 0.1128, 0], ["Ba", "4a", 0, 0.1276, 0.3702], ["Bi", "4a", 0, 0.2165, 0.6561], ["In", "4a", 0, 0.4416, 0.2396], ["Se", "4a", 0, 0.0445, 0.6292], ["Se", "4a", 0, 0.2819, 0.01], ["Se", "4a", 0, 0.3148, 0.3097], ["Se", "4a", 0, 0.355, 0.6813], ["Se", "4a", 0, 0.4968, 0.9071]], "relaxed_in": "BLYP", "starting_structure": "a measured one from the Crystallography Open Database", "before_relaxation": {"space_group": "Cmc2_1", "cell": {"a": 4.328, "b": 19.117, "c": 13.181}, "sites": [["Ba", "4a", 0, 0.1128, 0], ["Ba", "4a", 0, 0.1284, 0.3758], ["Bi", "4a", 0, 0.218, 0.6638], ["In", "4a", 0, 0.4408, 0.2426], ["Se", "4a", 0, 0.0444, 0.6325], ["Se", "4a", 0, 0.2837, 0.0185], ["Se", "4a", 0, 0.3123, 0.321], ["Se", "4a", 0, 0.3587, 0.6855], ["Se", "4a", 0, 0.4965, 0.9127]]}}, "measured": ["Measured at an unlisted temperature: a = 4.328 Å, b = 19.117 Å and c = 13.181 Å (Lin et al., Journal of Materials Chemistry, 2012; COD 7215114). The relaxed volume is 11.9% larger. In the measured cell, the relaxed fractional coordinates put every atom within 0.10 Å of its measured place."], "notes_on_the_results": {"notes": ["Relaxed Ba₂BiInSe₅: space group Cmc2_1, 18 atoms in the primitive cell, 33.90 Å³ per atom, 5.41 g/cm³", "Neighbours: Ba1 and Ba2 have 8 Se at 3.37 to 3.93 Å. Bi has 6 Se at 2.79 to 3.46 Å. In has 4 Se (1 at 2.61 and 3 at 2.71 Å) [InSe₄ tetrahedron, angles 97 to 116°]. Se1 has 2 In at 2.71 Å (110° apart), 1 Bi at 3.46 Å and 2 Ba at 3.61 and 3.93 Å. Se2 has 2 Bi at 3.00 Å (96° apart) and 3 Ba (1 at 3.38 and 2 at 3.45 Å). Se3 has 1 In at 2.71 Å, 2 Bi at 3.13 Å and 3 Ba (2 at 3.72 and 1 at 3.83 Å). Se4 has 1 Bi at 2.79 Å and 4 Ba (2 at 3.40 and 2 at 3.44 Å). Se5 has 1 In at 2.61 Å and 4 Ba (2 at 3.37 and 2 at 3.46 Å).", "Formation energy: −1.255 eV per atom, from bcc Ba (space group Im-3m), rhombohedral Bi (space group R-3m), tetragonal In (space group I4/mmm) and trigonal Se (space group P3_121).", "Magnetism: no moments survive from a start with parallel spins.", "Band gap (BLYP): 1.00 eV, indirect, from a point near k = (0.24, 0.95, 0) to Γ. The least direct gap is 1.13 eV, at Γ. Spin–orbit coupling, which is left out, may narrow or close this gap. In our tests on 266 insulators with bismuth, pooled over methods from PBE and r²SCAN to hybrids and G₀W₀, it took 0.45 eV off the gap in the median, and up to 1.7. Here k is in the reciprocal axes of the conventional cell."]}, "run_times": {"this_calculation": ["BLYP single point, 2 runs (18 atoms): 36 s (20 k-points, spin-polarised) and 87 s (81 k-points) on 4 vCPUs.", "BLYP relaxation (18 atoms, 20 k-points, 9 steps): 1.9 min on 4 vCPUs (Intel Xeon).", "BLYP single point with band energies (18 atoms, 20 k-points, bands at 55 k-points): 18 s on 16 vCPUs (AMD EPYC).", "BLYP single point with band energies, 2 runs (18 atoms, 20 k-points): 51 s (bands at 26 k-points) and 56 s (bands at 14 k-points) on 4 vCPUs.", "Together these used 28 vCPU-minutes."]}}